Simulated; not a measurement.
{"formula": "Cs2AgCuBr4", "space_group": "Fddd", "property": "relaxed structure and formation energy", "method": {"name": "r²SCAN+rVV10", "program": "dft"}, "notes": ["A learned potential took the relaxation's first steps, and DFT finished it. No distortion of lower symmetry was looked for, except any that an order of spins or orbitals brings, so the crystal may be unstable against one.", "The hull is built from a list of measured and predicted phases of these elements, in the same method. Most of those were relaxed by a learned potential and then loosely by DFT, which in a few left the potential's cell as it was.", "In our tests the cohesive energies of 22 transition metals missed by 0.4 eV per atom on average, and a compound carries its elements' errors in proportion.", "The formation energy is relative to bcc Cs, fcc Ag, fcc Cu and solid Br₂.", "Our list of phases has no other structure of this formula, so none was compared.", "r²SCAN binds monovalent Cu in halides too weakly against divalent Cu and the metal, by 0.3 to 0.5 eV for each Cu atom in our tests against measurement. So it makes the real CuCl, CuBr and CuI unstable, and halides with less Cu too stable.", "r²SCAN+rVV10 puts Cu's and Ag's filled d levels too high, so such a compound's gap is typically 1 to 2 eV too narrow, and can close."], "values": {"formation_energy_eV_per_atom": -1.201, "energy_above_hull_meV_per_atom": 35, "cohesive_energy_eV_per_atom": 3.05, "band_gap_eV": 2.21, "gap_is_direct": false, "least_direct_gap_eV": 2.26, "density_g_per_cm3": 4.63, "volume_Å3_per_atom": 33.91, "magnetic_order": "none", "dimensions_of_bonding": 3, "is_polar": false, "nearest_neighbours_Å": {"Cu–Br": 2.51, "Ag–Br": 2.66, "Cs–Br": 3.5}, "neighbours": {"Cs": "8 Br at 3.50 to 3.92 Å", "Ag": "4 Br at 2.66 Å and 2 Cu at 2.92 Å [AgBr₄ tetrahedron, angles 107 to 113°]", "Cu": "4 Br at 2.51 Å and 2 Ag at 2.92 Å [CuBr₄ tetrahedron, angles 104 to 116°]", "Br": "1 Cu at 2.51 Å, 1 Ag at 2.66 Å (Cu–Br–Ag 69°) and 4 Cs at 3.50 to 3.92 Å"}, "lowest_mixture_of_other_formulas": [{"formula": "CsAgBr2", "space_group": "Cmcm", "share_of_atoms": 0.5, "formation_energy_eV_per_atom": -1.254, "structure_is_from": "the Materials Project"}, {"formula": "Cs3Cu2Br5", "space_group": "Pnma", "share_of_atoms": 0.357, "formation_energy_eV_per_atom": -1.389, "structure_is_from": "the Materials Project"}, {"formula": "CsCu2Br4", "space_group": "I4/m", "share_of_atoms": 0.125, "formation_energy_eV_per_atom": -0.904, "structure_is_from": "Alexandria"}, {"formula": "Cu", "share_of_atoms": 0.018}], "energy_above_that_mixture_meV_per_atom": 35}, "structure": {"origin_choice": 2, "cell": {"a": 5.839, "b": 14.502, "c": 25.63}, "sites": [["Cs", "16g", 0.125, 0.125, 0.3026], ["Ag", "8a", 0.125, 0.125, 0.125], ["Cu", "8b", 0.125, 0.125, 0.625], ["Br", "32h", 0.1028, 0.2685, 0.8178]], "relaxed_in": "r²SCAN+rVV10", "before_relaxation": {"source": "a calculated one from the Alexandria database", "space_group": "Fddd", "origin_choice": 2, "cell": {"a": 5.693, "b": 15.549, "c": 27.221}, "sites": [["Cs", "16g", 0.125, 0.125, 0.2987], ["Ag", "8a", 0.125, 0.125, 0.125], ["Cu", "8b", 0.125, 0.125, 0.625], ["Br", "32h", 0.0982, 0.2726, 0.8187]]}}, "notes_on_the_results": {"notes": ["Through its 4 Br, Ag shares edges with 2 Cu. Through its 4 Br, Cu shares edges with 2 Ag. That count leaves out Cs.", "No moments survive from a start with parallel spins.", "The band gap is indirect, from a point near k = (0.6, 0, 0) to Γ. The least direct gap lies at Γ. Here k is in the reciprocal axes of the conventional cell."], "on_the_method": {"known_error": "On compounds with a large volume per atom in our tests, it missed measured formation enthalpies by 0.06 eV per atom and volumes by 1.7% on average. Its competing phases and elements may have used any of our builds. Put on one zero, their energies agreed within 0.13 meV per atom in nine of ten, but about one magnetic run in fifty ended in another state."}}, "run_times": {"relaxation_and_ground_state": ["The learned potential PET-MAD, first guess at the structure, which DFT may not use (16 atoms): 17 s on 4 vCPUs (AMD EPYC).", "r²SCAN+rVV10 single point (16 atoms, 20 k-points, spin-polarised): 34 s on 4 vCPUs (Intel Xeon).", "r²SCAN+rVV10 single point (16 atoms, 80 k-points): 16 s on 16 vCPUs (Intel Xeon).", "r²SCAN+rVV10 relaxation (16 atoms, 20 k-points, 7 steps): 17 s on 16 vCPUs (Intel Xeon).", "r²SCAN+rVV10 single point with band energies (16 atoms, 20 k-points, bands at 45 k-points): 10 s on 16 vCPUs (Intel Xeon).", "r²SCAN+rVV10 single point with band energies (16 atoms, 20 k-points, bands at 11 k-points): 31 s on 4 vCPUs (Intel Xeon).", "Together these used 17 vCPU-minutes."]}}